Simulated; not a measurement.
{"material": "amorphous SiO₂/largely crystalline HfO₂ with an oxide layer of 75% Ac and 25% Gd", "family": "dipole layers between amorphous silica and largely crystalline hafnia", "design": {"dopant": "Gd", "codopant": "Ac", "share": 75}, "added_cations_1e14_per_cm2": {"Ac": 5.44, "Gd": 1.81}, "method": "Learned potentials made this structure. NEP89 quenched the two films, and PET-MAD relaxed them, and then, with every mass set to 25 u, melted the middle of the stack at 5000 K, held it at 3200 K for 4.5 ps, cooled it to 1400 K in 9 ps and then to 100 K, and relaxed it. r²SCAN in VASP at 420 eV (PAW, Γ point, dipole correction) then relaxed it for up to 12 steps, towards 0.12 eV/Å. Atoms tagged 0 stayed where the potentials put them, and those tagged 2 moved as one body. A threshold shift is the vacuum step of a blank, which is the same stack with a layer of HfO₂, less this stack's. The learned potential is poor for open 4f shells, so it melted Y in place of Gd, and only the DFT relaxation tells the two apart. There Gd is trivalent, with its 4f electrons held in the core, so their levels are left out of the gap. Our DFT code has no PAW file of Eu, Gd or Yb with 4f in the core, so VASP calculated these cells. The undoped ones are our DFT code's.", "check_against_measurements": "This method missed its check: for six elements, differences between mean shifts were 0.32 V off, where 0.25 was allowed and predicting no change gives 0.44. That supports a large change's direction, and not its size. The other quantities are unchecked. No measured shift was compared for Ac. Measured with Gd alone, in other stacks: about −0.35 V from a cap of unknown dose, though +0.11 V without the gate's silicon overlayer (Caraveo-Frescas et al., Applied Physics Letters, 2012).", "limits": "There is no silicon channel, gate metal or fixed charge, and the layer was put at the interface by hand. The potentials have no explicit long-range electrostatics. PET-MAD's energies favour large dipoles more than r²SCAN's do, so it probably exaggerates differences between layers. The slab's free faces can set its gap. The melt's height is fixed by an assumed volume for each oxide, which the added thickness mostly repeats.", "note": "This is one small glass. Its step scatters from glass to glass by 0.6 to 1.2 V, depending on the layer, so only the mean of many is a prediction. A state's shares are of its weight inside VASP's PAW spheres, and another division would give other shares.", "zero_of_the_shifts": "The blank only adds HfO₂ to HfO₂, which should shift nothing, yet its vacuum step lies 0.26 ± 0.05 V from that of the stack with no layer, for an unknown cause. So the zero of these shifts is unsure by about that much, and those from the blank were mostly more negative than the measured ones.", "threshold_shift_of_all_cells_V": {"mean": -0.62, "standard_error": 0.065, "cells": 128, "mean_from_the_stack_with_no_layer": -0.355}, "r2SCAN": {"vacuum_step_hafnia_less_silica_eV": -1.716, "slab_gap_eV": 4.112, "highest_filled_state_shares": {"O": 0.94, "Si": 0.0, "Hf": 0.01, "Ac": 0.05, "Gd": 0.0}, "lowest_empty_state_shares": {"O": 0.15, "Si": 0.0, "Hf": 0.85, "Ac": 0.01, "Gd": 0.0}, "threshold_shift_V": 0.421, "largest_force_left_eV_per_angstrom": 0.11, "dopants": {"Ac": {"effective_coordination_number": 5.28, "oxygen_bond_angstrom": 2.493, "share_of_its_oxygens_on_Si": 0.37, "share_of_its_oxygens_on_Hf": 0.63}, "Gd": {"effective_coordination_number": 4.12, "oxygen_bond_angstrom": 2.251, "share_of_its_oxygens_on_Si": 0.5, "share_of_its_oxygens_on_Hf": 0.5}}, "Si_O_Si_bridges": 42, "oxygens_on_one_Si": 12, "O_O_bonds": 0}, "structure_from_the_learned_potentials": {"cell_angstrom": [10.5, 10.5, 30.0], "elements": "O O Si O O O O Si O O O Si O O O Si O Si Si O O O O O O O Si O Si Si O O O Si O O Si O Si O Si O O O O Si O O Si O Si O O O O Si O O Si O O Si Si O O Si Si O Si Si O O O O Hf O O O O O O O O O Hf Hf O Hf Hf O O Hf O Hf O O O Hf O Hf Hf O O O O O O Hf Hf O O O Hf Hf O O Hf O Hf O O Hf O O O Hf O O O O Hf Hf O Hf O O O Hf O O O O Hf Hf Ac O O O O Gd Gd O O O O Ac O Ac Ac O Ac O Ac O", "tags": "10001001100001100100101100100110101011111001100111110011100001001111001122121112221222121112211211212121222122111212121122221221111222112111212111111111111111111111", "positions_angstrom": [[6.537, 8.962, 10.192], [10.329, 9.98, 5.671], [3.38, 1.358, 6.374], [6.757, 5.049, 8.568], [0.817, 9.422, 10.122], [6.169, 8.656, 5.871], [4.841, 9.188, 8.053], [3.858, 7.491, 10.835], [5.334, 5.401, 13.785], [3.032, 5.545, 5.446], [8.821, 7.913, 5.747], [7.364, 7.682, 6.414], [7.902, 3.769, 6.599], [4.039, 9.04, 10.347], [3.434, 1.728, 10.667], [0.332, 0.782, 6.489], [10.494, 8.426, 7.779], [4.316, 2.013, 9.335], [10.331, 9.633, 8.868], [9.469, 2.91, 8.595], [8.993, 4.662, 10.55], [4.723, 3.605, 9.195], [5.866, 4.661, 11.163], [5.472, 0.824, 9.514], [10.488, 4.592, 6.891], [1.016, 7.548, 5.48], [10.106, 3.654, 9.906], [3.54, 8.05, 6.108], [9.413, 3.357, 7.034], [4.971, 7.033, 13.73], [7.704, 2.71, 16.639], [0.295, 0.471, 8.093], [0.07, 2.621, 11.017], [10.304, 8.426, 6.149], [4.737, 7.306, 12.159], [1.853, 0.997, 6.053], [1.429, 8.997, 11.545], [3.775, 7.271, 14.728], [3.51, 0.919, 12.094], [4.936, 0.328, 12.547], [10.303, 5.388, 14.204], [9.912, 2.078, 6.167], [6.963, 6.157, 6.11], [6.397, 3.16, 13.32], [0.841, 4.61, 9.367], [3.625, 4.202, 6.212], [1.872, 6.428, 7.611], [2.283, 7.608, 11.317], [7.864, 8.283, 9.532], [4.44, 6.32, 9.777], [5.457, 4.974, 9.649], [2.273, 10.301, 12.106], [3.558, 1.579, 7.981], [3.666, 2.724, 5.522], [7.613, 5.629, 12.638], [5.25, 9.71, 9.504], [0.356, 3.849, 14.321], [4.324, 0.111, 5.907], [2.386, 6.914, 6.127], [5.187, 4.408, 6.579], [7.48, 7.823, 8.014], [10.005, 9.423, 14.006], [4.714, 9.126, 6.452], [2.556, 3.998, 7.435], [0.2, 8.86, 12.621], [8.812, 5.886, 11.576], [6.349, 4.619, 12.704], [10.05, 5.904, 12.644], [6.7, 4.818, 6.956], [1.29, 4.928, 7.847], [8.465, 7.2, 10.616], [8.835, 9.578, 9.442], [6.411, 5.797, 24.49], [1.161, 8.551, 22.729], [1.536, 0.273, 16.639], [1.153, 5.823, 22.538], [1.512, 7.415, 19.342], [0.846, 6.395, 14.877], [10.262, 1.345, 16.292], [4.665, 8.553, 22.718], [4.664, 0.578, 22.533], [6.412, 0.547, 24.485], [4.571, 10.171, 18.949], [2.909, 5.798, 24.484], [9.914, 9.671, 23.027], [8.159, 1.834, 24.122], [2.954, 5.005, 20.823], [8.16, 7.082, 24.12], [2.83, 8.936, 19.209], [4.304, 7.541, 19.571], [10.008, 4.378, 20.857], [4.661, 1.835, 24.116], [4.66, 3.301, 22.727], [6.162, 8.632, 19.181], [6.815, 0.683, 18.067], [9.911, 8.235, 24.554], [9.136, 1.772, 19.231], [8.06, 0.467, 20.248], [6.409, 8.238, 24.541], [4.86, 5.68, 20.332], [4.661, 7.088, 24.111], [1.419, 4.611, 18.611], [6.409, 2.988, 24.551], [3.311, 0.781, 15.804], [1.157, 3.298, 22.727], [9.908, 5.794, 24.49], [8.167, 8.548, 22.729], [3.181, 3.417, 18.173], [9.906, 4.417, 23.02], [9.908, 2.986, 24.547], [6.294, 9.854, 20.872], [3.032, 9.172, 17.183], [4.657, 0.96, 20.539], [2.908, 4.419, 23.02], [9.846, 10.002, 20.828], [2.914, 8.237, 24.541], [4.901, 0.008, 16.895], [9.914, 0.545, 24.499], [8.204, 5.432, 20.336], [3.316, 2.278, 20.022], [2.908, 2.987, 24.547], [2.914, 9.67, 23.016], [8.167, 0.572, 22.542], [4.662, 5.822, 22.534], [0.986, 9.938, 18.562], [1.159, 1.834, 24.119], [2.916, 0.546, 24.483], [8.033, 4.406, 18.636], [9.717, 6.827, 20.254], [0.735, 9.794, 15.008], [6.619, 2.821, 18.371], [6.411, 4.419, 23.021], [8.158, 3.294, 22.727], [1.158, 7.084, 24.118], [9.624, 7.654, 17.423], [6.411, 1.942, 20.253], [8.158, 5.822, 22.538], [1.061, 5.65, 20.324], [3.216, 4.311, 16.382], [6.442, 4.6, 20.983], [1.156, 0.576, 22.538], [6.747, 6.797, 19.72], [6.418, 9.67, 23.016], [10.034, 8.46, 19.125], [4.545, 2.807, 14.824], [4.832, 2.18, 17.422], [2.898, 10.063, 20.866], [2.964, 2.033, 13.165], [6.242, 7.965, 14.127], [8.184, 0.649, 16.382], [6.716, 9.963, 13.389], [4.959, 4.388, 18.792], [6.203, 0.372, 15.3], [1.782, 1.977, 17.818], [8.139, 9.236, 19.088], [2.424, 6.662, 16.408], [9.058, 0.262, 13.63], [9.956, 3.607, 17.027], [0.894, 1.486, 20.237], [9.019, 5.29, 15.235], [7.751, 7.069, 16.064], [8.815, 8.56, 14.665], [0.501, 1.882, 13.095], [5.965, 8.678, 17.194]]}, "structure_after_r2SCAN": {"cell_angstrom": [10.5, 10.5, 30.0], "elements": "O O Si O O O O Si O O O Si O O O Si O Si Si O O O O O O O Si O Si Si O O O Si O O Si O Si O Si O O O O Si O O Si O Si O O O O Si O O Si O O Si Si O O Si Si O Si Si O O O O Hf O O O O O O O O O Hf Hf O Hf Hf O O Hf O Hf O O O Hf O Hf Hf O O O O O O Hf Hf O O O Hf Hf O O Hf O Hf O O Hf O O O Hf O O O O Hf Hf O Hf O O O Hf O O O O Hf Hf Ac O O O O Gd Gd O O O O Ac O Ac Ac O Ac O Ac O", "tags": "10001001100001100100101100100110101011111001100111110011100001001111001122121112221222121112211211212121222122111212121122221221111222112111212111111111111111111111", "positions_angstrom": [[6.553, 8.991, 10.183], [10.329, 9.98, 5.671], [3.38, 1.358, 6.374], [6.757, 5.049, 8.568], [0.782, 9.38, 10.133], [6.169, 8.656, 5.871], [4.841, 9.188, 8.053], [3.876, 7.496, 10.833], [5.569, 5.472, 13.746], [3.032, 5.545, 5.446], [8.821, 7.913, 5.747], [7.364, 7.682, 6.414], [7.902, 3.769, 6.599], [4.056, 9.048, 10.342], [3.436, 1.692, 10.623], [0.332, 0.782, 6.489], [10.494, 8.426, 7.779], [4.33, 2.014, 9.322], [10.331, 9.633, 8.868], [9.469, 2.91, 8.595], [8.99, 4.76, 10.391], [4.723, 3.605, 9.195], [5.918, 4.701, 11.146], [5.505, 0.839, 9.468], [10.488, 4.592, 6.891], [1.016, 7.548, 5.48], [10.101, 3.681, 9.884], [3.54, 8.05, 6.108], [9.413, 3.357, 7.034], [5.178, 7.1, 13.689], [7.955, 2.858, 16.414], [0.295, 0.471, 8.093], [0.008, 2.676, 11.026], [10.304, 8.426, 6.149], [4.772, 7.313, 12.142], [1.853, 0.997, 6.053], [1.44, 8.991, 11.553], [4.069, 7.368, 14.773], [3.534, 0.906, 12.062], [4.99, 0.343, 12.448], [10.496, 5.609, 13.991], [9.912, 2.078, 6.167], [6.963, 6.157, 6.11], [6.71, 3.251, 13.207], [0.868, 4.605, 9.362], [3.625, 4.202, 6.212], [1.872, 6.428, 7.611], [2.304, 7.61, 11.308], [7.879, 8.355, 9.491], [4.439, 6.318, 9.772], [5.463, 4.98, 9.646], [2.298, 10.292, 12.086], [3.558, 1.579, 7.981], [3.666, 2.724, 5.522], [7.749, 5.793, 12.491], [5.256, 9.728, 9.5], [0.613, 4.11, 14.256], [4.324, 0.111, 5.907], [2.386, 6.914, 6.127], [5.187, 4.408, 6.579], [7.48, 7.823, 8.014], [10.143, 9.518, 14.015], [4.714, 9.126, 6.452], [2.556, 3.998, 7.435], [0.22, 8.842, 12.636], [8.934, 5.987, 11.419], [6.565, 4.715, 12.626], [10.225, 5.955, 12.396], [6.7, 4.818, 6.956], [1.29, 4.928, 7.847], [8.594, 7.32, 10.514], [8.806, 9.676, 9.355], [6.686, 6.121, 24.214], [1.436, 8.875, 22.453], [1.778, 0.5, 16.446], [1.428, 6.147, 22.262], [1.805, 7.698, 19.196], [0.972, 6.742, 14.541], [10.544, 1.571, 15.953], [4.94, 8.877, 22.441], [4.939, 0.902, 22.256], [6.686, 0.871, 24.209], [4.826, 10.445, 18.724], [3.184, 6.122, 24.207], [10.189, 9.995, 22.75], [8.434, 2.158, 23.846], [3.233, 5.308, 20.592], [8.435, 7.407, 23.843], [3.114, 9.209, 19.0], [4.599, 7.845, 19.39], [10.259, 4.663, 20.607], [4.936, 2.16, 23.84], [4.935, 3.625, 22.451], [6.431, 8.921, 18.942], [7.083, 0.908, 17.924], [10.186, 8.56, 24.278], [9.403, 2.038, 18.928], [8.32, 0.743, 19.912], [6.684, 8.562, 24.265], [5.125, 5.961, 20.047], [4.936, 7.412, 23.835], [1.701, 4.882, 18.399], [6.684, 3.312, 24.274], [3.541, 0.974, 15.629], [1.432, 3.622, 22.45], [10.183, 6.118, 24.214], [8.442, 8.872, 22.453], [3.436, 3.675, 17.906], [10.181, 4.742, 22.743], [10.183, 3.31, 24.271], [6.593, 10.143, 20.614], [3.289, 9.402, 17.006], [4.942, 1.259, 20.268], [3.182, 4.743, 22.743], [10.083, 10.288, 20.579], [3.189, 8.561, 24.264], [5.117, 0.231, 16.675], [10.189, 0.869, 24.222], [8.466, 5.714, 20.048], [3.597, 2.555, 19.775], [3.183, 3.311, 24.27], [3.189, 9.994, 22.739], [8.442, 0.896, 22.265], [4.937, 6.147, 22.258], [1.236, 10.177, 18.334], [1.434, 2.158, 23.842], [3.19, 0.87, 24.207], [8.249, 4.7, 18.35], [9.987, 7.1, 20.072], [0.94, 9.888, 14.937], [6.887, 3.052, 18.084], [6.686, 4.743, 22.745], [8.432, 3.618, 22.45], [1.433, 7.409, 23.842], [10.042, 7.689, 17.297], [6.687, 2.239, 20.0], [8.433, 6.146, 22.261], [1.328, 5.925, 20.082], [3.407, 4.535, 16.16], [6.712, 4.928, 20.723], [1.431, 0.9, 22.261], [7.042, 7.065, 19.361], [6.692, 9.994, 22.74], [10.322, 8.689, 18.908], [4.715, 2.994, 14.606], [5.086, 2.416, 17.198], [3.179, 10.368, 20.631], [3.043, 2.064, 13.099], [6.477, 8.042, 13.968], [8.453, 0.723, 16.166], [6.866, 10.072, 13.237], [5.192, 4.692, 18.515], [6.4, 0.573, 15.13], [2.021, 2.221, 17.593], [8.448, 9.476, 18.758], [2.396, 6.944, 16.251], [9.22, 0.35, 13.549], [10.217, 3.814, 16.769], [1.172, 1.779, 19.969], [9.194, 5.528, 14.998], [7.919, 7.153, 16.084], [8.94, 8.88, 14.898], [0.57, 2.031, 13.12], [6.214, 8.948, 16.991]]}, "run_times": ["melt and quench of 2 cells with the learned potential PET-MAD, 64 runs (164 atoms): 2,941 to 5,178 s each on 4 vCPUs (AMD EPYC, Intel Xeon).", "r²SCAN relaxation in VASP, 128 runs (164 atoms): 1,108 to 4,688 s each on 16 vCPUs (AMD EPYC, Intel Xeon).", "HSE06 single point in VASP, 4 runs (164 atoms): 1,620 to 2,258 s each on 16 vCPUs (AMD EPYC, Intel Xeon)."]}